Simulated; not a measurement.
{"formula": "YPdAuSi2", "space_group": "I-4m2", "property": "relaxed structure and formation energy", "method": {"name": "r²SCAN", "program": "our DFT code", "known_error": "On alloys and other crystals with few anions or none in our tests, it missed measured formation enthalpies by 0.05 eV per atom and volumes by 1.5% on average. Its competing phases and elements may have used any of our builds. Put on one zero, their energies agreed within 0.13 meV per atom in nine of ten, but about one magnetic run in fifty ended in another state."}, "notes": ["A learned potential took the relaxation's first steps, and DFT finished it. No distortion of lower symmetry was looked for, except any that an order of spins or orbitals brings, so the crystal may be unstable against one.", "The values with spin–orbit coupling rest on a further run, with no atom moved. All the others leave it out. In our tests on six compounds, our DFT code and VASP differed by 0.01 eV per atom on average in the coupling's effect on the formation energy.", "The hull is built from a list of measured and predicted phases of these elements, in the same method. Most of those were relaxed by a learned potential and then loosely by DFT, which in a few left the potential's cell as it was.", "In our tests the cohesive energies of 22 transition metals missed by 0.4 eV per atom on average, and a compound carries its elements' errors in proportion.", "The states at the Fermi level are averaged over about 0.1 eV.", "The formation energy is relative to hcp Y (ferromagnetic in r²SCAN, unlike the real metal; the moments lower that metal by about 40 meV per Y atom), fcc Pd (ferromagnetic in r²SCAN, unlike the real metal; the moments lower that metal by about 10 meV per Pd atom), fcc Au and diamond Si.", "Our list of phases has no other structure of this formula, so none was compared."], "values": {"formation_energy_eV_per_atom": -0.805, "energy_above_hull_meV_per_atom": 0, "cohesive_energy_eV_per_atom": 5.0, "band_gap_eV": 0.0, "states_at_fermi_level_per_eV_per_atom": 0.29, "unenhanced_sommerfeld_coefficient_mJ_per_K2_per_mol_of_atoms": 0.68, "density_g_per_cm3": 8.47, "volume_Å3_per_atom": 17.58, "magnetic_order": "none", "formation_energy_with_spin_orbit_eV_per_atom": -0.819, "band_gap_with_spin_orbit_eV": 0.0, "states_at_fermi_level_with_spin_orbit_per_eV_per_atom": 0.3, "dimensions_of_bonding": 3, "is_polar": false, "nearest_neighbours_Å": {"Si–Si": 2.3, "Au–Si": 2.5, "Pd–Si": 2.5, "Y–Si": 3.16}, "neighbours": {"Y": "8 Si at 3.16 Å, 4 Pd at 3.28 Å and 4 Au at 3.28 Å", "Pd": "4 Si at 2.50 Å, 4 Au at 2.94 Å and 4 Y at 3.28 Å", "Au": "4 Si at 2.50 Å, 4 Pd at 2.94 Å and 4 Y at 3.28 Å", "Si": "1 Si at 2.30 Å, 2 Pd at 2.50 Å, 2 Au at 2.50 Å and 4 Y at 3.16 Å"}, "lowest_mixture_of_other_formulas": [{"formula": "Y2Pd3AuSi4", "space_group": "P-4m2", "share_of_atoms": 0.667, "formation_energy_eV_per_atom": -0.892, "structure_is_by_analogy": true}, {"formula": "Y2Au6Si3", "space_group": "P-62m", "share_of_atoms": 0.147, "formation_energy_eV_per_atom": -0.58, "structure_is_from": "Alexandria"}, {"formula": "Y3Au4Si4", "space_group": "Immm", "share_of_atoms": 0.147, "formation_energy_eV_per_atom": -0.793, "structure_is_from": "OQMD"}, {"formula": "Si", "share_of_atoms": 0.04}], "energy_above_that_mixture_meV_per_atom": -9}, "structure": {"cell": {"a": 4.162, "c": 10.147}, "sites": [["Y", "2a", 0, 0, 0], ["Pd", "2c", 0, 0.5, 0.25], ["Au", "2d", 0, 0.5, 0.75], ["Si", "4e", 0, 0, 0.3868]], "relaxed_in": "r²SCAN", "before_relaxation": {"source": "a calculated one from the Open Quantum Materials Database", "space_group": "I-4m2", "cell": {"a": 4.174, "c": 10.217}, "sites": [["Y", "2a", 0, 0, 0], ["Pd", "2c", 0, 0.5, 0.25], ["Au", "2d", 0, 0.5, 0.75], ["Si", "4e", 0, 0, 0.3877]]}}, "notes_on_the_results": {"notes": ["The relaxed crystal is itself among the listed phases, one from OQMD.", "No lower state came from starting with parallel or opposed spins."]}, "run_times": {"relaxation_and_ground_state": ["The learned potential PET-MAD, first guess at the structure, which DFT may not use (5 atoms): 12 s on 4 vCPUs (AMD EPYC).", "Our DFT code, r²SCAN single point, 11 runs: from 7 s (5 atoms, 400 k-points, light settings) to 32 s (10 atoms, 216 k-points, spin-polarised, light settings) on 4 vCPUs (AMD EPYC), summing to 2.3 min.", "Our DFT code, r²SCAN single point (10 atoms, 256 k-points, spin-polarised, light settings): 9 s on 16 vCPUs (AMD EPYC).", "Our DFT code, r²SCAN relaxation, 2 runs (5 atoms, 5 steps): 14 s (512 k-points) and 21 s (972 k-points) on 4 vCPUs (AMD EPYC).", "Our DFT code, r²SCAN single point with band energies (5 atoms, 512 k-points, bands at 210 k-points): 19 s on 4 vCPUs (AMD EPYC).", "Our DFT code, r²SCAN single point with density of states (5 atoms, 243 k-points, 1,944-point k-mesh for the density of states): 17 s on 4 vCPUs (AMD EPYC).", "Our DFT code, r²SCAN+SOC single point with density of states (5 atoms, 243 k-points, 1,944-point k-mesh for the density of states): 14 s on 16 vCPUs (AMD EPYC).", "Together these used 21 vCPU-minutes."]}}